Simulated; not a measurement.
{"formula": "PdSbS", "space_group": "Pca2_1", "property": "orbital make-up of the electronic states", "method": {"name": "r²SCAN, with Löwdin's projections of the states", "program": "our DFT code", "known_error": "In our tests on 61 crystals, our DFT code and VASP agreed within 0.05 eV on a centre and 1 point on a share nine times in ten, but another choice of orbitals often changes a share by 10 to 60% of itself, and typically moves a centre by 0.1 eV, or by 0.3 for an early metal's d and 0.7 for a metal's p."}, "notes": ["Our DFT code projects the states on free atoms' orbitals, made orthogonal by Löwdin's method, and our own script averages over energy, so counts and shares are approximate.", "A shell's centre is the mean energy of the middle 80% of its filled states, over all its element's atoms, and its marks are the means around their 10% and 90% points. Its count includes its share of the bonds, so a formally empty shell has one too.", "Energies are from the Fermi level, and states are counted down to −12 eV, or −17 for Sb 5s, Sb 5p and S 3p. A shell may have gaps between its marks, so its centre is a mean and needn't be a level. Weight in a distant band can pull a mark far out, and the centre too.", "Densities of states are of both spins, and are converged to about 5%, except beside narrow peaks and in dips. Those at the Fermi level are averaged over about 0.1 eV, so beside a steep edge they take in its tail.", "The rest of the states lies in shells that aren't named, such as most elements' outer s, or in no orbital, as between the atoms. Most metals' empty p shells aren't projected on, so their neighbours' counts and shares take in part of that weight.", "These states are calculated without spin–orbit coupling, which would split Sb 5p."], "values": {"filled_shells": {"Pd 4d": {"electrons_per_atom": 9.1, "centre_eV": -3.69, "lower_mark_eV": -5.5, "upper_mark_eV": -2.1}, "Sb 5s": {"electrons_per_atom": 1.7, "centre_eV": -9.48, "lower_mark_eV": -12.4, "upper_mark_eV": -3.1}, "Sb 5p": {"electrons_per_atom": 2.9, "centre_eV": -4.05, "lower_mark_eV": null, "upper_mark_eV": -1.4}, "S 3p": {"electrons_per_atom": 4.6, "centre_eV": -4.0, "lower_mark_eV": -6.5, "upper_mark_eV": -1.4}}, "states_at_the_fermi_level_per_eV_per_atom": 0.52, "mean_states_per_eV_per_atom_in_ranges_from_the_fermi_level": {"−1.5 to 0 eV": 0.27, "−0.3 to 0 eV": 0.54, "0 to 0.3 eV": 0.38, "0 to 1.5 eV": 0.42}, "shares_at_the_fermi_level_percent": {"Pd 4d": 34, "S 3p": 30, "Sb 5p": 21, "Sb 5s": 9, "the rest": 6}, "states_at_the_fermi_level_per_eV_per_atom_of_its_element": {"Pd 4d": 0.53, "Sb 5s": 0.14, "Sb 5p": 0.33, "S 3p": 0.46}}, "structure": {"cell": {"a": 6.234, "b": 6.195, "c": 6.315}, "sites": [["Pd", "4a", 0.0062, 0.2372, 0], ["Sb", "4a", 0.1146, 0.6359, 0.117], ["S", "4a", 0.1165, 0.1329, 0.3912]], "relaxed_in": "r²SCAN", "starting_structure": "a calculated one from the Alexandria database"}, "ground_state": {"method": "r²SCAN", "program": "our DFT code", "energy_above_hull_meV_per_atom": 29, "magnetic_order": "none"}, "notes_on_the_results": {"notes": ["Part of Sb 5p lies far down, among the s bands, which pull its lower mark down to −8.1 eV, so that isn't given as a value.", "Within 1.5 eV of the Fermi level the density of states, per eV and atom and averaged over about 0.1 eV, is highest (0.67) at +1.25 eV. Unaveraged, it is under 0.002, as in a gap or a very light band, from about −1.22 to −0.97 eV.", "The remaining notes are on the crystal's structure and ground state.", "The crystal lies 29 meV per atom above another structure of this formula, one from the Materials Project in space group P2_13."]}, "run_times": {"this_property": ["Our DFT code, r²SCAN single point with density of states (12 atoms, 6×6×6 k-mesh, 11×11×11 k-mesh for the density of states): 36 s on 16 vCPUs (AMD EPYC)."]}}